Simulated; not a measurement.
{"formula": "GdNi5Si3", "space_group": "Pnma", "property": "relaxed structure and formation energy", "method": {"name": "r²SCAN", "program": "dft", "known_error": "On alloys and other crystals with few anions or none in our tests, it missed measured formation enthalpies by 0.05 eV per atom and volumes by 1.5% on average. Its competing phases and elements may have used any of our builds. Put on one zero, their energies agreed within 0.13 meV per atom in nine of ten, but about one magnetic run in fifty ended in another state."}, "notes": ["A learned potential took the relaxation's first steps, and DFT finished it. No distortion of lower symmetry was looked for, except any that an order of spins or orbitals brings, so the crystal may be unstable against one.", "The hull is built from a list of measured and predicted phases of these elements, in the same method. Most of those were relaxed by a learned potential and then loosely by DFT, which in a few left the potential's cell as it was.", "In our tests the cohesive energies of 22 transition metals missed by 0.4 eV per atom on average, and a compound carries its elements' errors in proportion.", "The states at the Fermi level are averaged over about 0.1 eV.", "A label such as Ni1 counts that element's sites, in the structure's order.", "The formation energy is relative to ferromagnetic hcp Gd, ferromagnetic fcc Ni and diamond Si.", "Our list of phases has no other structure of this formula, so none was compared.", "r²SCAN can choose the wrong magnetic order in a metal."], "caution": "Some of these results are doubtful; see the notes after them.", "values": {"formation_energy_eV_per_atom": -0.688, "energy_above_hull_meV_per_atom": 0, "cohesive_energy_eV_per_atom": 5.28, "band_gap_eV": 0.0, "states_at_fermi_level_per_eV_per_atom": 0.46, "unenhanced_sommerfeld_coefficient_mJ_per_K2_per_mol_of_atoms": 1.07, "density_g_per_cm3": 7.66, "volume_Å3_per_atom": 12.89, "magnetic_order": "antiferromagnetic", "kind_of_order_is_decided_in_this_method": false, "net_moment_μB_per_formula_unit": 0.0, "dimensions_of_bonding": 3, "is_polar": false, "nearest_neighbours_Å": {"Ni–Si": 2.24, "Gd–Si": 2.92}, "neighbours": {"Gd": "6 Si (2 at 2.92, 2 at 2.94 and 2 at 2.95 Å), 12 Ni at 2.95 to 3.47 Å and 2 Gd at 3.78 Å [2 more Si at 3.71 to 3.73 Å]", "Ni1": "4 Si (1 at 2.24, 1 at 2.27 and 2 at 2.31 Å), 5 Ni (2 at 2.47, 1 at 2.51 and 2 at 2.52 Å) and 1 Gd at 2.95 Å", "Ni2": "5 Si (1 at 2.27, 2 at 2.43 and 2 at 2.45 Å), 6 Ni at 2.51 to 2.91 Å and 1 Gd at 3.19 Å [2 more Ni at 3.10 Å]", "Ni3": "4 Si (1 at 2.25, 1 at 2.29 and 2 at 2.34 Å), 5 Ni (1 at 2.52, 2 at 2.69 and 2 at 2.91 Å) and 3 Gd (2 at 3.01 and 1 at 3.06 Å)", "Ni4 and Ni5": "4 Si at 2.31 to 2.42 Å, 5 Ni at 2.52 to 2.69 Å and 3 Gd at 2.97 to 3.26 Å [more Ni from 3.16 Å]", "Si1": "7 Ni at 2.27 to 2.38 Å and 2 Gd at 2.92 Å", "Si2 and Si3": "7 Ni at 2.24 to 2.45 Å, 1 Si at 2.77 Å and 2 Gd at 2.94 to 2.95 Å"}, "lowest_mixture_of_other_formulas": [{"formula": "GdNi3Si2", "space_group": "C2/m", "share_of_atoms": 0.667, "formation_energy_eV_per_atom": -0.74, "structure_is_by_analogy": true}, {"formula": "Ni2Si", "space_group": "Pnma", "share_of_atoms": 0.333, "formation_energy_eV_per_atom": -0.529, "structure_is_from": "the Materials Project"}], "energy_above_that_mixture_meV_per_atom": -19}, "structure": {"cell": {"a": 18.652, "b": 3.78, "c": 6.581}, "sites": [["Gd", "4c", 0.1436, 0.25, 0.1233], ["Ni", "4c", 0.0157, 0.25, 0.3872], ["Ni", "4c", 0.1152, 0.25, 0.6448], ["Ni", "4c", 0.293, 0.25, 0.9306], ["Ni", "4c", 0.3009, 0.25, 0.3132], ["Ni", "4c", 0.4946, 0.25, 0.6359], ["Si", "4c", 0.2368, 0.25, 0.6211], ["Si", "4c", 0.4138, 0.25, 0.9236], ["Si", "4c", 0.427, 0.25, 0.3423]], "relaxed_in": "r²SCAN", "before_relaxation": {"source": "a calculated one from the Open Quantum Materials Database", "space_group": "Pnma", "cell": {"a": 18.755, "b": 3.803, "c": 6.612}, "sites": [["Gd", "4c", 0.1444, 0.25, 0.1231], ["Ni", "4c", 0.015, 0.25, 0.3841], ["Ni", "4c", 0.1146, 0.25, 0.6419], ["Ni", "4c", 0.2937, 0.25, 0.9294], ["Ni", "4c", 0.3006, 0.25, 0.3139], ["Ni", "4c", 0.4951, 0.25, 0.6337], ["Si", "4c", 0.2365, 0.25, 0.6211], ["Si", "4c", 0.4145, 0.25, 0.9181], ["Si", "4c", 0.4258, 0.25, 0.3441]]}}, "notes_on_the_results": {"notes": ["The relaxed crystal is itself among the listed phases, one built by analogy with a form of YNi₅Si₃.", "The magnetic order is undecided, since the lowest states are too close to rank with confidence."]}, "run_times": {"relaxation_and_ground_state": ["The learned potential PET-OMat, first guess at the structure, which DFT may not use (36 atoms): 10 s on 4 vCPUs (AMD EPYC).", "r²SCAN single point (36 atoms, 20 k-points, spin-polarised): 54 s on 4 vCPUs (Intel Xeon).", "r²SCAN single point, 14 runs (spin-polarised): from 29 s (36 atoms, 108 k-points, light settings) to 3.2 min (72 atoms, 64 k-points, light settings) on 16 vCPUs (AMD EPYC), summing to 18 min.", "r²SCAN relaxation (36 atoms, 100 k-points, spin-polarised, 5 steps): 83 s on 16 vCPUs (Intel Xeon).", "r²SCAN single point with band energies (36 atoms, 200 k-points, bands at 126 k-points, spin-polarised): 3.6 min on 16 vCPUs (AMD EPYC).", "Together these used 6.3 vCPU-hours."]}}